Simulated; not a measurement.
{"formula": "PbIn2NpCl8", "space_group": "P2/m", "property": "relaxed structure and formation energy", "method": {"name": "r²SCAN+U (U = 1 eV on Np)", "program": "dft", "known_error": "On 18 oxides and halides of Np and Pu in our tests, each left out of the fit of its elements' energies, it missed measured formation enthalpies by 0.04 eV per atom on average, but, partly against estimated enthalpies, it put some halides 0.05 to 0.27 too low."}, "notes": ["A learned potential took the relaxation's first steps, and DFT finished it. No distortion of lower symmetry was looked for, except any that an order of spins or orbitals brings, so the crystal may be unstable against one.", "The values with spin–orbit coupling rest on a further run, with no atom moved and the spins started along c. All the others leave it out. Without spin–orbit coupling, the formation energy of a compound of Pb or Bi is probably too low.", "The hull is built from a list of measured and predicted phases of these elements, in the same method. Most of those were relaxed by a learned potential and then loosely by DFT, which in a few left the potential's cell as it was.", "The energies of the metals with a U, and of O₂, F₂ and Cl₂, each have a shift that is fitted to measured formation enthalpies.", "In our tests on halides, partly against estimated enthalpies, the method favoured trivalent Np too much, by up to 0.25 eV per atom, which bears on the energy above the hull.", "A label such as Cl1 counts that element's sites, in the structure's order.", "The formation energy is relative to fcc Pb, tetragonal In, Np's fitted energy and Cl₂'s fitted energy.", "Our list of phases has no other structure of this formula, so none was compared.", "The moments on neptunium are the spins alone, without the orbital moment, which opposes the spin and is usually as large or larger. The real moments on neptunium, and their order, may be quite different, or they may vanish.", "Neptunium has no stable isotope, so this crystal is radioactive.", "Its gap is called direct or indirect in the zone of the magnetic cell, which is twice as large as the crystal's primitive cell and folds its bands.", "The formation energy isn't corrected for spin–orbit coupling.", "In our tests on NpO₂ and PuO₂, the gap in r²SCAN+U was 0.9 to 1.4 eV too narrow (against the measured gaps in McCleskey et al., J. Appl. Phys. 113, 013515, 2013).", "r²SCAN+U can choose the wrong magnetic order, or give one to a crystal that really has none."], "caution": "Some of these results are doubtful; see the notes after them.", "values": {"formation_energy_eV_per_atom": -1.509, "energy_above_hull_meV_per_atom": 134, "band_gap_eV": 1.14, "gap_is_direct": true, "least_direct_gap_eV": 1.14, "density_g_per_cm3": 3.85, "volume_Å3_per_atom": 34.44, "magnetic_order": "antiferromagnetic", "kind_of_order_is_decided_in_this_method": false, "net_moment_μB_per_formula_unit": 0.0, "band_gap_with_spin_orbit_eV": 1.1, "dimensions_of_bonding": 2, "is_polar": false, "nearest_neighbours_Å": {"Np–Cl": 2.56, "Pb–Cl": 2.87, "In–Cl": 2.92}, "neighbours": {"Pb": "6 Cl (2 at 2.87 and 4 at 2.96 Å) [PbCl₆ octahedron, angles 75 to 105°]", "In": "6 Cl (2 at 2.92, 2 at 3.27 and 2 at 3.37 Å, the nearest two 86° apart)", "Np": "6 Cl (2 at 2.56 and 4 at 2.66 Å) [NpCl₆ octahedron, angles 86 to 94°]", "Cl1": "1 Pb at 2.87 Å and 2 In at 2.92 Å", "Cl2": "1 Np at 2.56 Å and 2 In at 3.27 Å", "Cl3": "1 Np at 2.66 Å, 1 Pb at 2.96 Å and 1 In at 3.37 Å"}, "lowest_mixture_of_other_formulas": [{"formula": "In2Cl3", "space_group": "P2_12_12_1", "share_of_atoms": 0.417, "formation_energy_eV_per_atom": -1.146, "structure_is_by_analogy": true}, {"formula": "NpCl3", "space_group": "P6_3/m", "share_of_atoms": 0.333, "formation_energy_eV_per_atom": -2.461, "structure_is_from": "the Materials Project"}, {"formula": "PbCl2", "space_group": "Pnma", "share_of_atoms": 0.25, "formation_energy_eV_per_atom": -1.383, "structure_is_from": "the Materials Project"}], "energy_above_that_mixture_meV_per_atom": 134}, "structure": {"cell": {"a": 7.314, "b": 8.6, "c": 6.59, "beta": 94.27}, "sites": [["Pb", "1a", 0, 0, 0], ["In", "2l", 0.5, 0.2469, 0.5], ["Np", "1b", 0, 0.5, 0], ["Cl", "2m", 0.2497, 0, 0.3564], ["Cl", "2n", 0.1881, 0.5, 0.3429], ["Cl", "4o", 0.2116, 0.2727, 0.8743]], "relaxed_in": "r²SCAN+U (U = 1 eV on Np)", "before_relaxation": {"source": "a calculated one from the Alexandria database", "space_group": "P2/m", "cell": {"a": 6.919, "b": 8.667, "c": 7.176, "beta": 92.38}, "sites": [["Pb", "1a", 0, 0, 0], ["In", "2l", 0.5, 0.2449, 0.5], ["Np", "1b", 0, 0.5, 0], ["Cl", "2m", 0.2637, 0, 0.3202], ["Cl", "2n", 0.2093, 0.5, 0.3041], ["Cl", "4o", 0.214, 0.2737, 0.8648]]}}, "notes_on_the_results": {"notes": ["The lowest orders that were compared lie within 1 meV per magnetic atom of each other, so in this method the crystal would order only below about 10 K, if at all, unless other pairs of spins couple more strongly.", "Through its 6 Cl, Pb shares edges with 2 Np, and corners with 8 In. Through its 6 Cl, In shares edges with 2 In, and corners with 4 Pb and 4 Np. Through its 6 Cl, Np shares edges with 2 Pb, and corners with 8 In.", "The strongest bonds, judged by their lengths, form layers, and the shortest contact between those is In–Cl at 3.37 Å.", "The magnetic order is undecided, since the lowest states are too close to rank with confidence.", "The gap depends on the order: in r²SCAN+U and on the same k-points, another state, with a net moment of 3.0 μB per formula unit, has a gap that is 0.08 eV narrower.", "Occupations of the f shells' natural orbitals, out of 1 for each spin, with U = 1 eV on Np: Np, majority 1.00 × 3, 0.20, 0.14, 0.13, 0.00 and minority 0.11, 0.09, 0.08, 0.03 × 2, 0.02, 0.00. These 5f orbitals are found without spin–orbit coupling, which would mix them, so the real states are combinations of them.", "The electrons with a U may settle in several states, and this is the lowest that a search found in this cell.", "Spin–orbit coupling changes the gap by at most a third, and on average narrows the direct gaps by under a third of the least one, so the bands are taken not to be inverted by it."]}, "run_times": {"relaxation_and_ground_state": ["The learned potential PET-OMat, first guess at the structure, which DFT may not use (12 atoms): 7 s on 4 vCPUs (AMD EPYC).", "r²SCAN+U single point, 13 runs: from 52 s (12 atoms, 16 k-points, spin-polarised, light settings) to 2.0 min (24 atoms, 8 k-points, spin-polarised, light settings) on 4 vCPUs (Intel Xeon), summing to 20 min.", "r²SCAN+U single point, 9 runs (spin-polarised, light settings): from 17 s to 2.4 min (both of those: 24 atoms, 12 k-points) on 16 vCPUs (Intel Xeon), summing to 6.8 min.", "r²SCAN+U search for the lowest filling of the orbitals, 2 runs (spin-polarised, light settings): 61 s (24 atoms, 4 k-points) and 2.5 min (12 atoms, 8 k-points) on 4 vCPUs (Intel Xeon).", "r²SCAN+U relaxation, 6 runs (spin-polarised): from 45 s (12 atoms, 24 k-points, 2 steps) to 11 min (24 atoms, 12 k-points, 25 steps) on 16 vCPUs (Intel Xeon), summing to 24 min.", "r²SCAN+U single point with band energies, 3 runs (24 atoms, spin-polarised): from 71 s (12 k-points, bands at 11 k-points) to 2.8 min (45 k-points, bands at 43 k-points) on 16 vCPUs (Intel Xeon), summing to 6.6 min.", "r²SCAN+U+SOC single point with band energies (24 atoms, 12 k-points, bands at 11 k-points): 12 min on 16 vCPUs (Intel Xeon).", "r²SCAN+U+SOC single point with band energies (24 atoms, 12 k-points, with a search for the band edges over many further k-points): 35 min on 32 vCPUs (Intel Xeon).", "Together these used 33 vCPU-hours."]}}